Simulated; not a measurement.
{"formula": "Na3SiO3(OH)·H2O", "space_group": "P2_1/c", "property": "refractive index and optical absorption", "method": {"name": "r²SCAN by independent particles, moved to HSE06's gap, without excitons, local fields, phonons or spin–orbit coupling", "program": "dft", "known_error": "In our tests on 54 crystals with direct gaps over 1.2 eV, it missed the refractive index measured below the gap by 3% on average, while Abbe numbers were about a quarter too high, and absorption near the edge was often only half the measured."}, "notes": ["The remaining notes are on the crystal's structure and ground state.", "The gap in r²SCAN is typically 20 to 30% too narrow, by our tests."], "values": {"refractive_index_at_long_wavelengths": 1.51, "electronic_permittivity": 2.28, "refractive_index_at_589_nm": 1.52, "refractive_index_at_589_nm_by_polarisation": {"at 32° from c": 1.51, "along b": 1.52, "at 17° from a": 1.53}, "birefringence_at_long_wavelengths": 0.023, "birefringence_at_589_nm": 0.024, "abbe_number": 64, "onset_of_direct_absorption_at_1_per_μm_eV": 6.48, "onset_above_band_gap_eV": 0.72, "onset_of_direct_absorption_at_10_per_μm_eV": 7.18, "direct_absorption_at_589_nm_per_μm": 0, "efficiency_of_an_ideal_solar_cell_0.5_μm_thick_by_direct_absorption_percent": 0.0}, "structure": {"cell": {"a": 7.826, "b": 5.939, "c": 11.108, "beta": 105.38}, "sites": [["Na", "4e", 0.0204, 0.2437, 0.0607], ["Na", "4e", 0.2459, 0.0127, 0.8331], ["Na", "4e", 0.3999, 0.1923, 0.5671], ["H", "4e", 0.0136, 0.6165, 0.1726], ["H", "4e", 0.158, 0.026, 0.285], ["H", "4e", 0.4257, 0.0944, 0.3314], ["Si", "4e", 0.3095, 0.7092, 0.636], ["O", "4e", 0.0704, 0.1511, 0.2768], ["O", "4e", 0.1892, 0.5627, 0.1084], ["O", "4e", 0.2309, 0.5126, 0.537], ["O", "4e", 0.3355, 0.6384, 0.7817], ["O", "4e", 0.4873, 0.2275, 0.3819]], "relaxed_in": "r²SCAN", "starting_structure": "a measured one from the Crystallography Open Database"}, "ground_state": {"method": "r²SCAN", "program": "dft", "energy_above_hull_meV_per_atom": 1, "magnetic_order": "none"}, "notes_on_the_results": {"notes": ["Every transition is moved up by 1.10 eV, which makes the least direct gap 5.78 eV, as in HSE06. That is also its band gap, to within 0.02 eV.", "The transition across r²SCAN's least direct gap, at Γ, is forbidden or nearly so: its Kane energy 2|p|²/m is under 0.01 eV. The first transition at that point whose mean Kane energy is 1 eV or more lies 1.03 eV higher.", "Direct absorption that is under 1 per μm, but can still matter in a thick piece, begins at the least direct gap of 5.78 eV.", "Some polarisation reaches 1 per μm at 6.35 eV, and at 6.69 eV all of them do, a spread of 0.34 eV. The first polarisation lies at 31° from c and the last at 17° from a, 89° apart.", "The onsets share the error of HSE06's gap. In our tests on crystals other than halides to which it gave 4 to 6 eV, HSE06 missed 14 measured band gaps by 0.4 eV on average, nearly always too narrow, and 28 edges of absorption by as much, either way."]}, "run_times": {"this_property": ["HSE06 single point with band energies (48 atoms, 12 k-points, bands at 6 k-points): 38 s on 16 vCPUs (AMD EPYC).", "r²SCAN single point with independent-particle optics, 2 runs (48 atoms, 36 k-points): 18 s (1 k-point for the optics, 80 empty bands) and 5.0 min (119 empty bands) on 16 vCPUs (AMD EPYC).", "Together these used 95 vCPU-minutes."]}}